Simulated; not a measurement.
{"formula": "LiBO2", "space_group": "I-42d", "property": "infrared spectrum", "method": {"name": "r²SCAN, from the harmonic vibrations at Γ and the Born charges", "program": "dft", "known_error": "In our tests of r²SCAN on 200 measured infrared and Raman lines of 41 crystals, half of the frequencies were within 1.6% and nine in ten within 7%, soft ones worst, but no intensity was compared with a measurement."}, "notes": ["By symmetry, the optical modes are A1 + 3B1, seen in Raman spectra alone; 3B2 + 6E, seen in both Raman and infrared spectra; and 2A2, seen in neither.", "Only a few kinds of bond are examined in naming a mode's motion, so it may also stretch others.", "The lines are at their harmonic, transverse frequencies. Stability away from Γ wasn't calculated. Intensities are areas, averaged over directions and for a mole of the formula as it's written. A relative one has the largest as 100, and is null where symmetry forbids the line. Brackets give the direction of the field that is absorbed. Only the main shares of the kinetic energy are given.", "The remaining notes are on the crystal's structure and ground state.", "The measured crystal that matches it was made under high pressure, and may be only metastable at normal pressure.", "The gap in r²SCAN is typically 20 to 30% too narrow, by our tests."], "structure": {"cell": {"a": 4.177, "c": 6.535}, "sites": [["Li", "4a", 0, 0, 0], ["B", "4b", 0, 0, 0.5], ["O", "8d", 0.3412, 0.25, 0.125]], "relaxed_in": "r²SCAN", "starting_structure": "a measured one from the Crystallography Open Database"}, "values": {"infrared_active_lines": 9, "strongest_line_cm-1": 855, "its_intensity_km_per_mol": 993, "total_intensity_km_per_mol": 3403, "highest_polar_longitudinal_frequency_cm-1": 1211, "lines": [{"frequency_cm-1": 307, "symmetry": "B2 (∥ c)", "relative_intensity": 25, "raman_active": true, "kinetic_energy": "Li 86%"}, {"frequency_cm-1": 354, "symmetry": "E (⊥ c)", "relative_intensity": 0, "raman_active": true, "kinetic_energy": "O 94%"}, {"frequency_cm-1": 396, "symmetry": "B1", "relative_intensity": null, "raman_active": true, "kinetic_energy": "Li 98%"}, {"frequency_cm-1": 487, "symmetry": "E (⊥ c)", "relative_intensity": 43, "raman_active": true, "kinetic_energy": "Li 85%"}, {"frequency_cm-1": 515, "symmetry": "E (⊥ c)", "relative_intensity": 1, "raman_active": true, "kinetic_energy": "Li 95%"}, {"frequency_cm-1": 518, "symmetry": "A2", "relative_intensity": null, "raman_active": false, "kinetic_energy": "O 100%"}, {"frequency_cm-1": 585, "symmetry": "A1", "relative_intensity": null, "raman_active": true, "kinetic_energy": "O 100%"}, {"frequency_cm-1": 687, "symmetry": "B2 (∥ c)", "relative_intensity": 17, "raman_active": true, "kinetic_energy": "O 71%, B 29%"}, {"frequency_cm-1": 701, "symmetry": "B1", "relative_intensity": null, "raman_active": true, "kinetic_energy": "O 98%"}, {"frequency_cm-1": 765, "symmetry": "E (⊥ c)", "relative_intensity": 16, "raman_active": true, "kinetic_energy": "O 66%, B 33%"}, {"frequency_cm-1": 839, "symmetry": "B2 (∥ c)", "relative_intensity": 74, "raman_active": true, "kinetic_energy": "O 52%, B 47%", "motion": "stretches B–O"}, {"frequency_cm-1": 855, "symmetry": "E (⊥ c)", "relative_intensity": 100, "raman_active": true, "kinetic_energy": "B 54%, O 46%", "motion": "stretches B–O"}, {"frequency_cm-1": 953, "symmetry": "A2", "relative_intensity": null, "raman_active": false, "kinetic_energy": "O 100%", "motion": "stretches B–O"}, {"frequency_cm-1": 959, "symmetry": "B1", "relative_intensity": null, "raman_active": true, "kinetic_energy": "B 99%", "motion": "stretches B–O"}, {"frequency_cm-1": 969, "symmetry": "E (⊥ c)", "relative_intensity": 67, "raman_active": true, "kinetic_energy": "B 87%", "motion": "stretches B–O"}]}, "ground_state": {"method": "r²SCAN", "program": "dft", "energy_above_hull_meV_per_atom": 0, "magnetic_order": "none"}, "notes_on_the_results": {"notes": ["The Born charges, as means over directions and each element's atoms, are 1.06 for Li, 2.48 for B and −1.77 for O. A line's dipole needn't follow from the mean Born charges, since their principal values run from −2.56 to −1.28 for O."]}, "run_times": {"this_property": ["r²SCAN DFPT Γ-point phonons, permittivity and Born charges with their ground state (8 atoms, 144 k-points, further k-points of its own for the field's response): 16 s on 4 vCPUs (AMD EPYC)."]}}